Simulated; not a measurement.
{"formula": "Ca2AuSi2", "space_group": "C2/m", "property": "Bader charges", "method": {"name": "r²SCAN, with Bader's analysis of the density", "program": "our DFT code", "known_error": "In our tests on over 100 crystals, our DFT code's and VASP's mean charges of an element differed by 0.01 e in the median, and by about 0.3 e at most, in perchlorates, where our DFT code's match a calculation with all the electrons."}, "notes": ["Sites are numbered by element in the order of the structure's list, and are given only where an element's atoms differ by 0.05 e or more.", "A Bader charge is not an oxidation state: in a salt it's usually smaller, and in an alloy it also counts how the atoms share the space.", "Our own script averages the atoms' charges, and gives any maximum of the density on a bond between two like atoms of a non-metal or metalloid to those atoms.", "Electrons between the atoms, as in an electride, count as an atom's unless the density has a maximum there.", "The values leave out spin–orbit coupling."], "structure": {"cell": {"a": 10.812, "b": 4.36, "c": 11.019, "beta": 120.83}, "sites": [["Ca", "4i", 0.047, 0, 0.34], ["Ca", "4i", 0.1953, 0, 0.1003], ["Au", "4i", 0.2497, 0, 0.676], ["Si", "4i", 0.3763, 0, 0.4254], ["Si", "4i", 0.4943, 0, 0.1068]], "relaxed_in": "r²SCAN", "starting_structure": "a calculated one from the Alexandria database"}, "values": {"mean_charges_e": {"Ca": 1.4, "Au": -1.32, "Si": -0.74}, "charges_of_unlike_sites_e": {"Ca1": 1.43, "Ca2": 1.37, "Si1": -0.31, "Si2": -1.16}, "mean_basin_volumes_Å3": {"Ca": 14.2, "Au": 29.2, "Si": 27.0}}, "ground_state": {"method": "r²SCAN", "program": "our DFT code", "energy_above_hull_meV_per_atom": 18, "magnetic_order": "none"}, "run_times": {"this_property": ["Our DFT code, r²SCAN single point with Bader charges (10 atoms, 450 k-points): 19 s on 16 vCPUs (AMD EPYC)."]}}